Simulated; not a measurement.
{"series": "Bi adatoms on metals' close-packed faces", "what_changes": "the substrate's metal", "about": "These values are gathered from the members' own records, and the series may have further members that aren't given here. A pair of members is compared in the methods that have both. The methods disagree on it if two put it in opposite orders, each by more than any stated margin, and it's otherwise too close to tell if one is within that margin. Signs are counted likewise. A percentage is null where the mean size is within the margin. Agreement between methods doesn't show that they're right.", "quantities": [{"quantity": "barrier for hopping, in the easiest direction, in eV", "methods_and_checks": ["Plane-wave PAW in the DFT code. Sites and paths were searched on a learned potential that was corrected to each member's first method, and were converged in every semilocal one, while any hybrid's values are single points. A barrier for hopping is the highest saddle on the lowest route that was found from the adatom's lowest site to a copy of it, less that site's energy. On flat faces, mostly of metals, r²SCAN+rVV10's barriers have a median error of 26% against 87 measurements, which misses our mark of 20%."], "members": [{"member": "Mg(0001)", "r²SCAN+rVV10": 0.088, "PBEsol": 0.097, "RPBE": 0.08}, {"member": "Al(111)", "r²SCAN+rVV10": 0.175, "PBEsol": 0.163, "RPBE": 0.18}, {"member": "Ti(0001)", "note": "Its own record lists a doubt.", "PBEsol": 0.038, "r²SCAN+rVV10": 0.049, "RPBE": 0.05}, {"member": "Co(0001)", "note": "Its own record lists a doubt.", "RPBE": 0.026, "r²SCAN+rVV10": 0.057}, {"member": "fcc Co(111)", "RPBE": 0.052, "r²SCAN+rVV10": 0.107}, {"member": "Ni(111)", "RPBE": 0.06, "r²SCAN+rVV10": 0.076}, {"member": "Cu(111)", "r²SCAN+rVV10": 0.031, "PBEsol": 0.033, "RPBE": 0.035}, {"member": "Zn(0001)", "r²SCAN+rVV10": 0.105, "PBEsol": 0.1, "RPBE": 0.106}, {"member": "Zr(0001)", "note": "Its own record lists a doubt.", "PBEsol": 0.082, "r²SCAN+rVV10": 0.056, "RPBE": 0.032}, {"member": "Ru(0001)", "r²SCAN+rVV10": 0.122, "PBEsol": 0.109, "RPBE": 0.096}, {"member": "Rh(111)", "note": "Its own record lists a doubt.", "PBEsol": 0.167, "r²SCAN+rVV10": 0.178, "RPBE": 0.158}, {"member": "Pd(111)", "note": "Its own record lists a doubt.", "PBEsol": 0.119, "r²SCAN+rVV10": 0.119, "RPBE": 0.104}, {"member": "Ag(111)", "r²SCAN+rVV10": 0.056, "PBEsol": 0.062, "RPBE": 0.045}, {"member": "Hf(0001)", "note": "Its own record lists a doubt.", "PBEsol": 0.096, "r²SCAN+rVV10": 0.121, "RPBE": 0.129}, {"member": "Re(0001)", "r²SCAN+rVV10": 0.131, "PBEsol": 0.105, "RPBE": 0.107}, {"member": "Os(0001)", "r²SCAN+rVV10": 0.165, "PBEsol": 0.146, "RPBE": 0.135}, {"member": "Ir(111)", "r²SCAN+rVV10": 0.266, "PBEsol": 0.242, "RPBE": 0.228}, {"member": "Pt(111)", "note": "Its own record lists a doubt.", "r²SCAN+rVV10": 0.235, "PBEsol": 0.216, "RPBE": 0.205}, {"member": "Au(111)", "r²SCAN+rVV10": 0.18, "PBEsol": 0.162, "RPBE": 0.151}], "agreement": {"margin": 0.02, "RPBE against r²SCAN+rVV10": {"on_each_member's_sign": {"agree": 19, "disagree": 0}, "on_each_pair's_order": {"agree": 127, "disagree": 0, "too_close_to_tell": 44}, "mean_difference": -0.0178, "mean_absolute_difference_as_percent_of_the_mean_size": 16.2, "mean_absolute_difference_in_changes_between_members_as_percent_of_their_mean_size": 26.1}, "PBEsol against r²SCAN+rVV10": {"on_each_member's_sign": {"agree": 16, "disagree": 0}, "on_each_pair's_order": {"agree": 93, "disagree": 0, "too_close_to_tell": 27}, "mean_difference": -0.00875, "mean_absolute_difference_as_percent_of_the_mean_size": 10.9, "mean_absolute_difference_in_changes_between_members_as_percent_of_their_mean_size": 20.8}}}, {"quantity": "adsorption energy, in eV", "methods_and_checks": ["Plane-wave PAW in the DFT code. Sites and paths were searched on a learned potential that was corrected to each member's first method, and were converged in every semilocal one, while any hybrid's values are single points. An adsorption energy is from the clean slab and the free atom, and is negative where the atom binds. Against 26 measured adsorption energies of metal atoms, nearly all on metals, r²SCAN+rVV10's median error is 26% (0.53 eV; always guessing the measured median gives 15%), and it binds too strongly in 21. That misses our mark of 10%."], "members": [{"member": "Mg(0001)", "r²SCAN+rVV10": -2.754, "PBEsol": -3.113, "RPBE": -2.453}, {"member": "Al(111)", "r²SCAN+rVV10": -2.852, "PBEsol": -3.237, "RPBE": -2.521}, {"member": "Ti(0001)", "note": "Its own record lists a doubt.", "PBEsol": -4.473, "r²SCAN+rVV10": -4.084, "RPBE": -3.634}, {"member": "Co(0001)", "note": "Its own record lists a doubt.", "RPBE": -2.969, "r²SCAN+rVV10": -3.625}, {"member": "fcc Co(111)", "RPBE": -2.999, "r²SCAN+rVV10": -3.793}, {"member": "Ni(111)", "RPBE": -3.156, "r²SCAN+rVV10": -3.815}, {"member": "Cu(111)", "r²SCAN+rVV10": -2.99, "PBEsol": -3.263, "RPBE": -2.368}, {"member": "Zn(0001)", "r²SCAN+rVV10": -1.958, "PBEsol": -2.339, "RPBE": -1.612}, {"member": "Zr(0001)", "note": "Its own record lists a doubt.", "PBEsol": -4.401, "r²SCAN+rVV10": -4.143, "RPBE": -3.531}, {"member": "Ru(0001)", "r²SCAN+rVV10": -4.301, "PBEsol": -4.575, "RPBE": -3.604}, {"member": "Rh(111)", "note": "Its own record lists a doubt.", "PBEsol": -4.648, "r²SCAN+rVV10": -4.335, "RPBE": -3.63}, {"member": "Pd(111)", "note": "Its own record lists a doubt.", "PBEsol": -4.701, "r²SCAN+rVV10": -4.287, "RPBE": -3.598}, {"member": "Ag(111)", "r²SCAN+rVV10": -2.435, "PBEsol": -2.8, "RPBE": -1.865}, {"member": "Hf(0001)", "note": "Its own record lists a doubt.", "PBEsol": -4.288, "r²SCAN+rVV10": -4.158, "RPBE": -3.519}, {"member": "Re(0001)", "r²SCAN+rVV10": -3.855, "PBEsol": -4.105, "RPBE": -3.189}, {"member": "Os(0001)", "r²SCAN+rVV10": -4.402, "PBEsol": -4.65, "RPBE": -3.708}, {"member": "Ir(111)", "r²SCAN+rVV10": -4.391, "PBEsol": -4.617, "RPBE": -3.646}, {"member": "Pt(111)", "note": "Its own record lists a doubt.", "r²SCAN+rVV10": -4.617, "PBEsol": -4.79, "RPBE": -3.848}, {"member": "Au(111)", "r²SCAN+rVV10": -3.014, "PBEsol": -3.346, "RPBE": -2.414}], "agreement": {"margin": 0.02, "all methods": {"on_each_member's_sign": {"agree": 19, "disagree": 0}, "on_each_pair's_order": {"agree": 153, "disagree": 12, "too_close_to_tell": 6}}, "RPBE against r²SCAN+rVV10": {"on_each_member's_sign": {"agree": 19, "disagree": 0}, "on_each_pair's_order": {"agree": 157, "disagree": 8, "too_close_to_tell": 6}, "mean_difference": 0.608, "mean_absolute_difference_as_percent_of_the_mean_size": 16.5, "mean_absolute_difference_in_changes_between_members_as_percent_of_their_mean_size": 18.3}, "PBEsol against r²SCAN+rVV10": {"on_each_member's_sign": {"agree": 16, "disagree": 0}, "on_each_pair's_order": {"agree": 110, "disagree": 6, "too_close_to_tell": 4}, "mean_difference": -0.298, "mean_absolute_difference_as_percent_of_the_mean_size": 8.1, "mean_absolute_difference_in_changes_between_members_as_percent_of_their_mean_size": 10.2}}}]}